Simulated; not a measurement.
{"formula": "KCrMo2O8", "space_group": "P-3m1", "property": "refractive index and optical absorption", "method": {"name": "r²SCAN+U by independent particles, moved to HSE06's gap, without excitons, local fields, phonons or spin–orbit coupling", "program": "dft", "known_error": "We have no test on magnets, and in our tests on 54 other crystals with direct gaps over 1.2 eV, it missed the refractive index measured below the gap by 3% on average."}, "notes": ["In a magnet one shift for all transitions is crude, and those within an ion's own shell, which colour many such crystals, are missing.", "The onsets share the error of HSE06's gap. In our tests on 44 magnetic insulators of 3d metals, HSE06 missed the measured gap, mostly an edge of absorption, by 0.7 eV on average, and was usually too wide.", "The remaining notes are on the crystal's structure and ground state.", "In our tests on oxides, the gap in r²SCAN with a U missed measured ones by 0.5 eV on average, and was about as often too wide as too narrow.", "r²SCAN+U can choose the wrong magnetic order, or give one to a crystal that really has none."], "caution": "Some of these results are doubtful; see the notes after them.", "structure": {"cell": {"a": 5.651, "c": 7.033}, "sites": [["K", "1a", 0, 0, 0], ["Cr", "1b", 0, 0, 0.5], ["Mo", "2d", "1/3", "2/3", 0.2556], ["O", "2d", "1/3", "2/3", 1.0106], ["O", "6i", 0.1607, 0.8393, 0.3345]], "relaxed_in": "r²SCAN+U (U = 1 eV on Cr and 2.7 eV on Mo)", "starting_structure": "a calculated one from the Open Quantum Materials Database"}, "values": {"refractive_index_at_long_wavelengths": 1.92, "electronic_permittivity": 3.71, "refractive_index_at_589_nm": 1.98, "refractive_index_at_589_nm_by_polarisation": {"across c": 1.98, "along c": 1.97}, "birefringence_at_long_wavelengths": 0.004, "birefringence_at_589_nm": 0.005, "abbe_number": 25, "onset_of_direct_absorption_at_1_per_μm_eV": 4.45, "onset_above_band_gap_eV": 0.26, "onset_of_direct_absorption_at_10_per_μm_eV": 4.55, "direct_absorption_at_589_nm_per_μm": 0, "efficiency_of_an_ideal_solar_cell_0.5_μm_thick_by_direct_absorption_percent": 0.0}, "ground_state": {"method": "r²SCAN+U", "program": "dft", "energy_above_hull_meV_per_atom": 6, "magnetic_order": "antiferromagnetic"}, "notes_on_the_results": {"notes": ["Every transition is moved up by 1.25 eV, which makes the least direct gap 4.36 eV, as in HSE06. The band gap in HSE06 is 4.19 eV, and without phonons nothing is absorbed between the two.", "The transition across r²SCAN+U's least direct gap is forbidden or nearly so: its Kane energy 2|p|²/m is under 0.01 eV. The first transition at that point whose mean Kane energy is 1 eV or more lies 1.23 eV higher.", "Some polarisation reaches 1 per μm at 4.43 eV, and at 4.52 eV all of them do, a spread of 0.08 eV. By axis, it is first reached at 4.44 eV across c and 4.51 eV along c.", "Up to 11 eV, the mean ε₂, smoothed by 0.1 eV, has peaks of 6.5 at 6.3 eV, 3.6 at 9.2 eV and 3.6 at 10.2 eV.", "The order of its spins splits polarisations that the given structure makes alike, so the spread of the onsets is unsure, and the birefringence may owe something to that order.", "The remaining notes are on the crystal's structure and ground state.", "The crystal lies 6 meV per atom above another structure of this formula, one from the Materials Project in space group C2/c."]}, "run_times": {"this_property": ["HSE06 single point with band energies (24 atoms, 30 k-points, bands at 7 k-points, spin-polarised): 2.7 min on 16 vCPUs (Intel Xeon).", "r²SCAN+U single point with independent-particle optics (24 atoms, 144 k-points, 209 bands, k·p interpolation between the k-points, spin-polarised): 2.6 min on 16 vCPUs (Intel Xeon).", "r²SCAN+U single point with independent-particle optics (24 atoms, 144 k-points, 1 k-point for the optics, 70 empty bands, spin-polarised): 58 s on 16 vCPUs (AMD EPYC).", "Together these used 1.7 vCPU-hours."]}}